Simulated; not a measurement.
{"formula": "La2Fe3CoSi4", "space_group": "P-4m2", "property": "magnetic ordering temperature, exchange couplings and magnons", "method": {"name": "r²SCAN linear response, with a classical Monte Carlo", "program": "The DFT code and UppASD 6.0.2"}, "notes": ["These values belong to the calculated collinear order, which may well not be the real one, and another order would have others.", "The spins are turned slightly, with all the electrons free to relax, and the energy is mapped on E = −Σ J e·e over pairs of unit vectors, so a positive J favours parallel spins.", "The model leaves out anisotropy, which can hold a collinear order against a small gain.", "The Curie–Weiss temperature is much rougher than an ordering temperature, and can have the wrong sign where couplings compete.", "A coupling's neighbours are the number of such pairs that an atom of its first site has, on average.", "An element's sites are numbered as they come in the structure.", "The remaining notes are on the crystal's structure and ground state.", "r²SCAN puts the magnetic metals Cr, Fe and Co too low in energy beside many of their compounds, so one that has been made can seem unstable, most of all where that element is among its competing phases.", "r²SCAN can give a metal moments that are too large, or that the real one lacks, and can choose the wrong order."], "caution": "Some of these results are doubtful; see the notes after them.", "structure": {"cell": {"a": 4.094, "c": 10.074}, "sites": [["La", "2g", 0, 0.5, 0.2527], ["Fe", "1a", 0, 0, 0], ["Fe", "1b", 0.5, 0.5, 0], ["Fe", "1c", 0.5, 0.5, 0.5], ["Co", "1d", 0, 0, 0.5], ["Si", "2g", 0, 0.5, 0.6109], ["Si", "2g", 0, 0.5, 0.8792]], "relaxed_in": "r²SCAN", "starting_structure": "a guess, made by putting other elements into another crystal's structure, and relaxing or resizing it with learned potentials"}, "values": {"neel_temperature_K": null, "mean_field_temperature_K": null, "curie_weiss_temperature_K": -607, "model_keeps_the_order": false, "magnon_bandwidth_meV": null, "mean_spins_with_what_they_induce_μB": {"Fe1": 2.4, "Fe2": 2.28, "Fe3": 1.87, "Co": 1.04}, "chief_couplings": [{"pair": "Fe1–Fe2", "distance_Å": 2.89, "neighbours": 2, "spins": "opposed", "J_meV": -77.3}, {"pair": "Fe1–Fe2", "distance_Å": 2.89, "neighbours": 2, "spins": "parallel", "J_meV": 22.3}, {"pair": "Fe3–Co", "distance_Å": 2.89, "neighbours": 2, "spins": "opposed", "J_meV": -58.4}, {"pair": "Fe3–Co", "distance_Å": 2.89, "neighbours": 2, "spins": "parallel", "J_meV": 10.7}, {"pair": "Fe1–Fe1", "distance_Å": 4.09, "neighbours": 4, "spins": "opposed", "J_meV": -18.3}, {"pair": "Fe2–Fe2", "distance_Å": 4.09, "neighbours": 4, "spins": "opposed", "J_meV": -19.8}, {"pair": "Fe3–Fe3", "distance_Å": 4.09, "neighbours": 2, "spins": "opposed", "J_meV": -16.9}, {"pair": "Fe3–Fe3", "distance_Å": 4.09, "neighbours": 2, "spins": "opposed", "J_meV": -11.5}, {"pair": "Fe3–Fe3", "distance_Å": 5.79, "neighbours": 2, "spins": "parallel", "J_meV": 10.0}, {"pair": "Fe3–Fe3", "distance_Å": 5.79, "neighbours": 2, "spins": "parallel", "J_meV": -7.2}, {"pair": "Co–Co", "distance_Å": 4.09, "neighbours": 4, "spins": "opposed", "J_meV": -7.6}, {"pair": "Fe2–Fe3", "distance_Å": 6.49, "neighbours": 8, "spins": "half opposed", "J_meV": {"from": -0.7, "to": 7.5}}]}, "ground_state": {"method": "r²SCAN", "program": "dft", "energy_above_hull_meV_per_atom": 38, "magnetic_order": "antiferromagnetic"}, "notes_on_the_results": {"notes": ["In this calculation it is a metal.", "All of one atom's couplings add up to: Fe1 +291, Fe2 +287, Fe3 +205, Co +170 meV. In such a sum each counts as positive where it favours this order. The model fades them out between 12 and 24 Å, and each sum is of the faded ones, though the chief couplings are given whole. Pairs that the crystal's symmetry relates have different couplings in this order, which no Heisenberg model on a rigid lattice would give. One cause may be that the order strains the cell, so that the pairs' lengths differ from those listed by up to 0.03 Å. The couplings are therefore averaged for all but the magnons, and then add up to: Fe1 +71.1, Fe2 +69.4, Fe3 +57.0, Co +27.5 meV. In the model, parallel spins lie 103 meV per spin above this order, with the structure held.", "Cooled in UppASD, the model ends in a spiral or canted state, 22 meV per spin below this order. That gain is 44.4% of the cooled state's energy. In that state the Fe1–Fe2 pairs at 2.89 Å that are parallel in this order have a mean cosine of −0.88, and the Fe3–Co pairs at 2.89 Å that are parallel in this order have a mean cosine of −0.93.", "In a classical Monte Carlo (UppASD) the cooled state orders at 268 K, against 393 K in mean field. Since that state isn't the collinear order that was calculated, neither of its temperatures is given as a value. Couplings from small turns may not hold so far from the calculated order, so they suggest only that turning some spins would lower it. Pairs with the small moments of Co carry 35% of the couplings. Such moments change their size as they turn, which the model leaves out, so the temperatures are rough.", "The response is on a k-mesh of 252 points, with a smearing of 0.1 eV.", "A metal's distant couplings converge slowly. In our test on 142 metals of up to 16 atoms, by the force theorem, a k-mesh 1.5 times as fine, with the couplings faded out by 36 Å, changed the mean-field temperature by a median 1%. It changed those stiffnesses and magnon speeds that we would give as values by a median 3%, and one in ten by over 14%, and it reversed the order's stability against small turns in 9 of the metals.", "The remaining notes are on the crystal's structure and ground state.", "In its magnetic order, a distortion strains the crystal by up to 1.0%, which is averaged out in the structure that is given."]}, "run_times": {"this_property": ["r²SCAN single point (20 atoms, 48 k-points, spin-polarised, light settings): 12 s on 16 vCPUs (AMD EPYC).", "r²SCAN single point with exchange couplings (20 atoms, 252 k-points, spin-polarised): 21 min on 60 vCPUs (Intel Xeon).", "UppASD, classical Heisenberg Monte Carlo temperature scan with the model's ground state and spin waves (8 spins and 5,600 couplings per cell, supercells of some thousands of spins): 8.7 min on 4 vCPUs (AMD EPYC).", "Together these used 22 vCPU-hours."]}}